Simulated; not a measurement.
{"formula": "Rb(N2)(N3)", "space_group": "Pmmn", "property": "spin–orbit splittings at the band edges", "method": {"name": "r²SCAN with spin–orbit coupling", "program": "dft", "known_error": "In our tests on 11 semiconductors with no atom heavier than tellurium, r²SCAN's split-off energies were typically 5% under the measured ones (in Carrier and Wei, arXiv:cond-mat/0403409), while its gaps are usually too narrow, and its spin splittings have had only one test against measurement (Sakano et al., arXiv:1205.3005)."}, "notes": ["The bands, and so the gap, were made self-consistent with spin–orbit coupling, with no atom moved.", "The crystal has an inversion, which with time reversal keeps every level twofold, so no band's spins are split.", "Coordinates of k are in the reciprocal axes of the conventional cell.", "The remaining notes are on the crystal's structure and ground state.", "r²SCAN makes azides too stable beside N₂. So an azide can seem stable though the real one would release energy by giving off N₂.", "The gap in r²SCAN+rVV10 is typically 20 to 30% too narrow, by our tests."], "values": {"r²SCAN_gap_without_the_coupling_eV": 3.31, "r²SCAN_gap_with_the_coupling_eV": 3.31, "valence_top_at": "zone-boundary point k = (0, 0, 0.5)", "conduction_bottom_at": "near k = (0.21, 0, 0.46)", "valence_spin_splitting_meV": 0, "valence_spin_splitting_coefficient_α_eV_Å": 0, "conduction_spin_splitting_meV": 0, "conduction_spin_splitting_coefficient_α_eV_Å": 0}, "structure": {"origin_choice": 2, "cell": {"a": 4.479, "b": 6.219, "c": 7.998}, "sites": [["Rb", "2a", 0.25, 0.25, 0.1922], ["N", "2a", 0.25, 0.25, 0.8139], ["N", "4e", 0.25, 0.0609, 0.8144], ["N", "4e", 0.25, 0.6617, 0.4304]], "relaxed_in": "r²SCAN+rVV10", "starting_structure": "a calculated one from the Alexandria database"}, "ground_state": {"method": "r²SCAN+rVV10", "program": "dft", "energy_above_hull_meV_per_atom": 20, "magnetic_order": "none"}, "notes_on_the_results": {"notes": ["Without the coupling, neither edge is a threefold level that lies clear of the other bands, so no split-off energy is given.", "The remaining notes are on the crystal's structure and ground state.", "The crystal's relaxation began in space group P2_1/m with 12 atoms in the primitive cell, and ended within 0.03 Å of the higher symmetry of space group Pmmn."]}, "run_times": {"this_property": ["r²SCAN single point, 2 runs (12 atoms): 9 s (40 k-points) and 17 s (180 k-points) on 4 vCPUs (Intel Xeon).", "r²SCAN single point with band energies (12 atoms, 40 k-points, bands at 95 k-points): 7 s on 16 vCPUs (Intel Xeon).", "r²SCAN single point with band energies (12 atoms, 40 k-points, bands at 21 k-points): 11 s on 4 vCPUs (Intel Xeon).", "r²SCAN+SOC single point with band energies (12 atoms, 40 k-points, with a search for the band edges over many further k-points): 12 s on 16 vCPUs (Intel Xeon).", "Together these used 7.5 vCPU-minutes."]}}